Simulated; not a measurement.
{"formula": "SmMg2H7", "space_group": "P4_12_12", "property": "second-order optical susceptibility", "method": {"name": "the symmetry of the structure as r²SCAN relaxed it, within 0.03 Å", "program": "our DFT code", "known_error": "It is exact for that structure, but the relaxation can lose a weak distortion, and can't find one that the starting structure's symmetry forbids."}, "notes": ["It is zero at low frequency, since the point group allows only d₁₄ = −d₂₅, which Kleinman's symmetry forbids there. At higher frequencies d₁₄ needn't be zero.", "The remaining notes are on the crystal's structure and ground state.", "Sm is calculated as trivalent, with its 4f electrons held in the core, so their moment and levels are left out. Its PAW file is pslibrary's, regenerated with an added f projector that was set by agreement with VASP.", "Sm's empty 4f level may really lie below the conduction band, and narrow the gap.", "The gap in r²SCAN is usually too narrow, unless a real 4f level lies inside it."], "structure": {"cell": {"a": 6.198, "c": 9.351}, "sites": [["Sm", "4a", 0.2275, 0.2275, 0], ["Mg", "8b", 0.0302, 0.738, 0.9006], ["H", "4a", 0.7462, 0.7462, 0], ["H", "8b", 0.0261, 0.9615, 0.3777], ["H", "8b", 0.065, 0.4233, 0.824], ["H", "8b", 0.1586, 0.6909, 0.5041]], "relaxed_in": "r²SCAN", "starting_structure": "a calculated one from the Materials Project"}, "values": {"powder_d_pm_per_V": 0.0, "largest_d_with_pump_and_harmonic_polarised_alike_pm_per_V": 0.0}, "ground_state": {"method": "r²SCAN", "program": "our DFT code", "energy_above_hull_meV_per_atom": 33, "magnetic_order_without_4f_moments": "none"}}